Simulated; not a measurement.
{"step": "MoO2(acac)2* + O* → MoO2(acac)* + CH3C(O)2CHC(CH3)O*", "covered_by": "O*, 16 in the cell, or 9.1 a nm²", "abbreviations": {"acac": "acetylacetonate, C5H7O2"}, "face": "Mo(110)", "about": "Part of a network of reactions for the thermal atomic layer deposition of Mo on itself. The slab was cut from the crystal at rev-vdW-DF2's lattice (a = 3.149 Å), and is 6.7 Å thick, with its lowest 50% of atoms held. In rev-vdW-DF2's tests of this slab with Cl, CO and an adatom, a finer k-mesh than the energies' moved an energy of adsorption by up to 0.03 eV (1.5%), a wider cell (where the site was the same) by 0.02 eV (0.8%), and more held layers by 0.02 eV (0.9%), where the percentages are of those energies' mean size. ", "method": "Plane-wave PAW DFT in our DFT code. rev-vdW-DF2 made the structures and vibrations, from starts that learned potentials proposed, and r²SCAN+rVV10, optB88-vdW and RPBE are single points on those structures. optB88-vdW is close kin to rev-vdW-DF2, so their agreement shows little. RPBE has no dispersion, so it binds large fragments too weakly, to the slab and to each other. A star marks what is adsorbed. Energies are electronic, with no zero-point energy unless they say so. PET-MAD ran with D3 dispersion. The slab is Mo100, with its lowest 50 atoms held, in a cell of 1.75 nm² by 25 Å, with a dipole correction. Its k-mesh is 2×2 shifted for structures and 3×3 for energies, which are extrapolated from a Gaussian smearing of 0.2 eV. Each energy had a search for lower electronic states. rev-vdW-DF2's also tested for a magnet, and the other methods have spin only where it found one. In a bond or a structure the slab's atoms are marked (s) and the layer's (l), and z is from the slab's highest atom under the layer alone. Atoms count as bonded within 1.22 times the sum of their covalent radii plus 0.1 Å, and hollows of different stacking aren't told apart. Wavenumbers are with the slab held still, so by the reduced mass the stretch of a bond to one of its atoms is too low, by up to about half where that atom is much the lighter. The layer is held still too, so the stretch of a heavy atom's bond to one of its light atoms can be several times too low. The layer's copies are spectators, and whatever the equation names is added to them. Every structure has that same count, which stay whole on the slab but are arranged anew, and its energy is taken against the layer alone, as its own search arranged it, which needn't be the lowest way. What is added can squeeze the spectators into the rest of a small cell, which can cost more than on a wide face at this coverage. Only a metal atom that is added, bare or in a complex, may bond to spectators, and not if one of its ligands is their like. Any other bond to one counts as another species, and so as another step. Whether such a layer would form, or last at a process's temperature, isn't tested here. Each reactant and product is at its lowest found, in a cell of its own with the whole layer. But MoO2(acac)2* was sought by landing the free molecule, so a lower form may lie behind a barrier. A path may pass through such a form, and the values still count from the given one.", "the_layer_alone_in_rev-vdW-DF2": {"copies_by_their_bonds": {"O to 3 Mo": 15, "O to 4 Mo": 1}}, "search": "The learned potential PET-MAD began 64 scans, tried tops in 64 further arrangements of the spectators, and refined the lowest.", "known_errors": ["Against 15 barriers of small molecules on Ru, Rh, Ir and NiAl, derived from measurements (three are those of functionals that match molecular beams, one of them RPBE), the mean absolute error was 0.41 eV (46% of the mean size) in rev-vdW-DF2, 0.50 (55%) in r²SCAN+rVV10, 0.35 (39%) in optB88-vdW and 0.16 (18%) in RPBE. On average rev-vdW-DF2 put the 7 from the gas 0.56 eV (77%) too low, the 5 splittings on the surface 0.29 eV (31%) too low and the 3 recombinations 0.28 eV (22%) too high. In rev-vdW-DF2, 29 differences between them of over 0.2 eV (0.87 on average) were 58% off, and 86% had the right sign. So rev-vdW-DF2 missed our pass mark (0.2 eV and 25%, with differences under 50% off and 85% right in sign). RPBE met it. Trends between faces are barely tested. No measured case had a halogen, a precursor or a large ligand, or was on Mo or a silicide.", "In all 26 whole reactions that were checked against tabulated enthalpies (of metal halides, carbonyls and RuO₄), all four methods put the way from the gaseous precursor to the film too far uphill, by a mean 1.6 to 1.9 eV a molecule (47% to 57% of the mean size). Their spread doesn't show this error, and how it's shared among the steps is unknown.", "That check is of clean faces. Among spectators only two values were checked, water's binding among O on Ru and CO's barrier to burning among O on Rh (with 0.44 of a layer, against the measured 0.5), and the mean absolute error was 0.18 eV (20% of the mean size) in rev-vdW-DF2, 0.33 (37%) in r²SCAN+rVV10, 0.18 (21%) in optB88-vdW and 0.27 (30%) in RPBE. These are too few for a pass.", "A lower arrangement may exist. A fragment that is no step's reactant has seldom had such a start.", "Of 161 random states and tops on covered faces, a search twice as long from another seed found one lower by over 0.1 eV for 29 (18%), by 1.12 eV at most, and only a higher one for 25. It found one for 1 of the 2 that had none.", "In 14 random cases with no spin in the narrower cells, VASP's r²SCAN+rVV10 gave the saddles' heights over their two ends within 0.008 eV of this program's on average (1.0% of their mean size), and 0.04 eV at worst."], "outcome": "Its barrier is unknown, which doesn't show that the step is slow. DFT converged no saddle on the lowest proposed path, and gave no sound estimate of its top.", "doubts": ["Some of these results are doubtful; see the notes after them."], "notes_on_the_results": {"doubts": ["In rev-vdW-DF2 1 of 4 starts of MoO2(acac)2* on the clean face didn't stay as they were. The lowest of those became MoO(acac)2* + O*, 0.04 eV below the given state, which may be short-lived."]}, "run_times": ["a search for a fragment's layers with the learned potential PET-MAD (137 atoms): 3,365 s on 16 vCPUs (AMD EPYC).", "anneals by molecular dynamics, and relaxations with a learned potential, and not DFT (116 atoms): 121 s on one shared H100.", "relaxations with a learned potential, and not DFT (116 atoms): 2 s on one shared H100.", "rev-vdW-DF2 relaxation of a slab in our DFT code, 4 runs (116 atoms): 97 to 156 s each on 16 vCPUs (AMD EPYC).", "rev-vdW-DF2 single point on a slab in our DFT code, with a search for lower electronic states, 2 runs (116 atoms): 69 to 389 s each on 16 vCPUs (AMD EPYC).", "a search for a fragment's poses with the learned potential PET-MAD (131 atoms): 2,301 s on 16 vCPUs (AMD EPYC).", "a search for a step's saddles with the learned potential PET-MAD, 2 runs (132 to 148 atoms): 5,237 to 5,259 s each on 16 vCPUs (AMD EPYC).", "a search for a fragment's poses among spectators with the learned potential PET-MAD (147 atoms): 2,351 s on 16 vCPUs (Intel Xeon).", "rev-vdW-DF2 search for a saddle and its ends in our DFT code, with the learned potential PET-MAD choosing the steps (148 atoms): 9,082 s on 16 vCPUs (AMD EPYC).", "a run of our DFT code that needed more memory (116 atoms): 295 s on 16 vCPUs (AMD EPYC).", "rev-vdW-DF2 single point on a slab in our DFT code, with a search for lower electronic states (116 atoms): 346 s on 32 vCPUs (AMD EPYC).", "r²SCAN+rVV10 single point on a slab in our DFT code, with a search for lower electronic states (116 atoms): 479 s on 16 vCPUs (AMD EPYC).", "optB88-vdW single point on a slab in our DFT code, with a search for lower electronic states (116 atoms): 127 s on 16 vCPUs (AMD EPYC).", "RPBE single point on a slab in our DFT code, with a search for lower electronic states (116 atoms): 114 s on 16 vCPUs (AMD EPYC).", "rev-vdW-DF2 relaxation of a held top in our DFT code, with the learned potential PET-MAD choosing the steps (148 atoms): 243 s on 16 vCPUs (AMD EPYC)."]}